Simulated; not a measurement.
{"property": "hyperfine couplings of a paramagnetic defect, as ESR and ENDOR would see them", "host": "4H-SiC", "formula": "SiC", "defect": "Al on a site of Si next to an interstitial O", "symbol": "Al_Si–O_i", "charge": 0, "spin_S": "1/2", "lies_on": "the quasi-cubic site of Si", "method": "Every coupling is calculated by DFT, and not measured, in the plane-wave PAW program VASP 6.6.1 (a patched build), with the tensors as in Szász, Hornos, Marsman and Gali (Phys. Rev. B 88, 075202). Each is under its method's name: the screened hybrid HSE06; DD-PBE0, an unscreened hybrid with a share of 1/ε∞ = 0.151 of exact exchange (with ε∞ from r²SCAN in our DFT code); the meta-GGA r²SCAN; or the GGA PBEsol. With less exact exchange a trapped carrier tends to spread further. The cell has 160 sites, on r²SCAN's lattice from our DFT code, with the Γ point alone, a cutoff of 400 eV and the PAW files Al_GW, C, O and Si_GW. The starting structure and the spin came from an earlier search over sites, shapes and spins, in r²SCAN and HSE06 in our DFT code. HSE06 relaxed it at that spin, aiming at forces under 0.05 eV/Å. Each method was then made self-consistent at that one structure and spin, from HSE06's orbitals. To show the one k-point's error, which is probably smaller in the hybrids, PBEsol was also run on a 2×2×2 Monkhorst–Pack mesh. The contact term includes VASP's perturbative term for the core's polarisation at C and O, which VASP finds with a GGA's potential in every method. It leaves out the frozen core's polarisation at Al and Si. The calculation is scalar-relativistic, with no spin–orbit coupling, and so has no g shift and no orbital term. It has no vibrations either. Nuclear spins, moments and abundances are from EasySpin's table, after Stone (IAEA INDC(NDS)-0658 and 0650).", "lab_check": "For nuclei other than transition-metal guests' own, the method passed its check against 73 measured couplings of 45 centres: HSE06's median error in a coupling's size was 7%, with 65 within 30%. DD-PBE0's was 7%, r²SCAN's 10% and PBEsol's 19%. HSE06's median error in 16 measured quadrupole couplings' sizes was 8%, and 58 of 71 centres had the point group of their source's model. Signs weren't checked, and many of the measured values were read from abstracts or from others' tables. Another 8 measured centres have no finished calculation.", "known_error": "In tests in HSE06 on a few centres, the largest coupling of the atom with the most spin changed by up to 7% in a cell twice as large (5 centres, in SiC, AlN, Si₃N₄ and HfO₂), by up to 3% with a higher cutoff and finer grids (9 centres), and by under 1% when relaxed further (10). In the first two of those tests, weaker couplings changed by up to 11% and 6%. All of those were at the Γ point. For five more centres in smaller cells of InGaZnO₄, In₂O₃ and ZnO, three of them at a mean-value point, the higher cutoff and finer grids changed none by over 4%. In narrower gaps the spin reaches further, and the errors are larger: for Se⁺ in Si, in PBEsol, 512 sites on a mesh changed the nearest Si's coupling by about 20%, and a weaker one by over a factor of two. Each PAW file was tested on a few small radicals or free ions, against all-electron X2C in PySCF in the same functional, with the coupling's operator by our own code. Each isotope below has VASP's error in a for the worst test with s-like spin, and for the worst with pure p or d spin, whose a comes from polarisation alone, where there was such a test. Those errors are percentages of the all-electron HSE06 value, and a positive one lies on the side away from zero. With p or d spin, much of r²SCAN's and PBEsol's difference from HSE06 in a is this error in the core's treatment, so b and the atoms' spins compare the functionals more fairly. The field gradients weren't tested in that way. Quadrupole couplings of B, Zn, Ga, Ge and In may be somewhat off. Searching 61 defects again, with three times the random moves, found a lower state at 7 of their 183 stable charges (4%).", "definitions": "Couplings are for H = S·A·I, with the state's whole spin S, and include the sign of the isotope's magnetic moment. The isotropic part a is the contact term. The axial part b is half of the dipolar principal value of largest size, so an axial tensor has a + 2b along its axis and a − b across it. At g = 2, 28.0 MHz splits a line by 1 mT. Vzz is the electric field gradient's principal value of largest size, and η is |Vxx − Vyy|/|Vzz|. In the methods other than HSE06, b and Vzz are from the principal values whose axes lie nearest to HSE06's. An atom's spin is the net spin, in electrons, of all the space that is nearer to it than to any other atom, so a vacancy's is shared among its neighbours. The parts by angular momentum are those within its PAW sphere, which misses much of a diffuse orbital and can take in some of a neighbour's. Places are in Å from the defect's middle. They and the axes are in the Cartesian frame of the primitive cell below. A small v is a vacancy.", "notes": ["The quadrupole coupling of Al may be somewhat too small, through its PAW file."], "structure_in_HSE06": {"in_words": "One Al lies on a 4-fold site of Si, with 1 O at 1.86 Å and 4 C at 1.93 to 2.36 Å. One O lies 0.84 Å from a 4-fold site of C, with 1 C at 1.37 Å, 1 Si at 1.67 Å and 1 Al at 1.86 Å. Those two atoms are 1.86 Å apart. Of the host's other atoms, these have drawn apart: Si–C from 1.90 to 2.63 Å.", "atoms_as_element_x_y_z_spin": ["Al 0.00 0.70 0.62 0.02", "O 0.00 -0.70 -0.62 0.08", "C 0.00 -1.65 0.36 0.66", "Si 0.00 -1.17 -2.22 0.01", "C -1.63 1.46 -0.06 0.00", "C 1.64 1.47 -0.05 0.00", "C 0.00 0.47 2.58 0.05", "C 0.00 0.61 -2.66 0.01"]}, "spin_on_all_atoms_by_element": {"HSE06": {"Al": 0.01, "C": 0.84, "O": 0.08, "Si": 0.06}, "DD-PBE0": {"Al": 0.02, "C": 0.83, "O": 0.08, "Si": 0.07}, "r²SCAN": {"Al": 0.01, "C": 0.85, "O": 0.08, "Si": 0.06}, "PBEsol": {"Al": 0.02, "C": 0.81, "O": 0.08, "Si": 0.09}, "PBEsol on the mesh": {"Al": 0.02, "C": 0.81, "O": 0.08, "Si": 0.09}}, "isotopes": {"¹⁷O": {"I": "5/2", "γ/2π_MHz/T": -5.774, "Q_barn": -0.0256, "natural_abundance_percent": 0.038, "tests_on_radicals": {"with s-like spin": {"all_electron_a_in_HSE06_MHz": -275, "VASP's_error_percent": {"HSE06": 3, "r²SCAN": 15, "PBEsol": 6}}, "with pure p spin": {"all_electron_a_in_HSE06_MHz": -58.8, "VASP's_error_percent": {"HSE06": 5, "r²SCAN": 69, "PBEsol": 19}}, "VASP's_error_in_b_in_HSE06_percent": 2}}, "²⁷Al": {"I": "5/2", "γ/2π_MHz/T": 11.103, "Q_barn": 0.1466, "natural_abundance_percent": 100.0, "tests_on_radicals": {"with s-like spin": {"all_electron_a_in_HSE06_MHz": 640, "VASP's_error_percent": {"HSE06": -1, "r²SCAN": -5, "PBEsol": 0}}, "with pure p spin": {"all_electron_a_in_HSE06_MHz": -118, "VASP's_error_percent": {"HSE06": 4, "r²SCAN": 11, "PBEsol": -4}}, "VASP's_error_in_b_in_HSE06_percent": 0}}, "¹³C": {"I": "1/2", "γ/2π_MHz/T": 10.708, "natural_abundance_percent": 1.07, "tests_on_radicals": {"with s-like spin": {"all_electron_a_in_HSE06_MHz": 288, "VASP's_error_percent": {"HSE06": 1, "r²SCAN": 9, "PBEsol": 5}}, "with pure p spin": {"all_electron_a_in_HSE06_MHz": 83.2, "VASP's_error_percent": {"HSE06": 5, "r²SCAN": 40, "PBEsol": 19}}, "VASP's_error_in_b_in_HSE06_percent": 3}}, "²⁹Si": {"I": "1/2", "γ/2π_MHz/T": -8.465, "natural_abundance_percent": 4.6832, "tests_on_radicals": {"with s-like spin": {"all_electron_a_in_HSE06_MHz": -416, "VASP's_error_percent": {"HSE06": 1, "r²SCAN": -5, "PBEsol": 2}}, "with pure p spin": {"all_electron_a_in_HSE06_MHz": -145, "VASP's_error_percent": {"HSE06": 3, "r²SCAN": -15, "PBEsol": 8}}, "VASP's_error_in_b_in_HSE06_percent": -1}}}, "about_the_shells": "No symmetry was imposed on the runs. The approximate point group has those of the crystal's operations that keep the nearby atoms within 0.07 Å (0.2 Å in a flexible network, if its bonds match), and the main spins and their couplings within 15%, in HSE06 or on a mesh if one was run. Spins and tensors are averaged over it, since the supercell and its k-point often have less symmetry than the defect. Where they split like nuclei by more than that, the group found is too low. A shell is the nuclei of one element that lie about as far from the defect's middle and whose principal values match within about 5% of the largest, by symmetry or by chance. Its values are their mean, and its place, neighbours and axis are those of one of them. Only the defect's own atoms, those with the most spin and the most strongly coupled are given, and none that lies nearly as close to the defect's image in the next cell. The values are for one frozen structure, whose spin can be gathered on fewer atoms than ESR finds. A real centre that hops or tunnels between like distortions shows their average, and one on another of the host's sites may differ.", "approximate_point_group": "Cs", "shells": [{"nucleus": "¹⁷O", "count": 1, "role": "the defect's own", "place_Å": "0.00 -0.70 -0.62", "from_the_nearest_atom_with_the_most_spin_Å": 1.37, "neighbours": "1 C at 1.37 Å, 1 Si at 1.67 Å and 1 Al at 1.86 Å", "spin_on_each_atom": {"HSE06": 0.081, "DD-PBE0": 0.081, "r²SCAN": 0.081, "PBEsol": 0.081, "PBEsol on the mesh": 0.083}, "spin_in_its_sphere_in_HSE06": {"s": 0.002, "p": 0.054}, "isotropic_a_MHz": {"HSE06": -17.7, "DD-PBE0": -15.9, "r²SCAN": -28.6, "PBEsol": -11.2, "PBEsol on the mesh": -14.2}, "core's_part_of_a_in_HSE06_MHz": 10.1, "axial_b_MHz": {"HSE06": -14.8, "DD-PBE0": -14.6, "r²SCAN": -14.2, "PBEsol": -14.0, "PBEsol on the mesh": -14.5}, "principal_values_in_HSE06_MHz": [-47.2, -3.74, -2.22], "axis_of_b_in_HSE06": "0.00 0.71 0.71", "quadrupole_coupling_eQVzz/h_MHz": {"HSE06": 8.15, "DD-PBE0": 8.05, "r²SCAN": 7.99, "PBEsol": 7.66, "PBEsol on the mesh": 7.71}, "η_in_HSE06": 0.79}, {"nucleus": "²⁷Al", "count": 1, "role": "the defect's own", "place_Å": "0.00 0.70 0.62", "from_the_nearest_atom_with_the_most_spin_Å": 2.36, "neighbours": "1 O at 1.86 Å and 4 C at 1.93 to 2.36 Å", "spin_on_each_atom": {"HSE06": 0.015, "DD-PBE0": 0.016, "r²SCAN": 0.013, "PBEsol": 0.019, "PBEsol on the mesh": 0.02}, "spin_in_its_sphere_in_HSE06": {"s": -0.001, "p": -0.004, "d": 0.01}, "isotropic_a_MHz": {"PBEsol": 0.41, "PBEsol on the mesh": -2.8}, "axial_b_MHz": {"HSE06": 0.94, "DD-PBE0": 0.95, "r²SCAN": 1.11, "PBEsol": 0.85, "PBEsol on the mesh": 0.87}, "principal_values_in_HSE06_MHz": [-12.0, -10.9, -8.6], "axis_of_b_in_HSE06": "0.00 0.78 0.63", "quadrupole_coupling_eQVzz/h_MHz": {"HSE06": 20.6, "DD-PBE0": 20.4, "r²SCAN": 19.9, "PBEsol": 19.8, "PBEsol on the mesh": 19.8}, "η_in_HSE06": 0.21}, {"nucleus": "¹³C", "count": 1, "role": "the one with the most spin in HSE06", "place_Å": "0.00 -1.65 0.36", "neighbours": "1 O at 1.37 Å, 2 Si at 1.82 Å and 1 Al at 2.36 Å", "spin_on_each_atom": {"HSE06": 0.661, "DD-PBE0": 0.64, "r²SCAN": 0.657, "PBEsol": 0.579, "PBEsol on the mesh": 0.575}, "spin_in_its_sphere_in_HSE06": {"s": 0.023, "p": 0.356}, "isotropic_a_MHz": {"HSE06": 78.3, "DD-PBE0": 69.5, "r²SCAN": 129, "PBEsol": 55.0, "PBEsol on the mesh": 53.5}, "core's_part_of_a_in_HSE06_MHz": -76.4, "axial_b_MHz": {"HSE06": 66.6, "DD-PBE0": 65.0, "r²SCAN": 68.7, "PBEsol": 58.1, "PBEsol on the mesh": 57.7}, "principal_values_in_HSE06_MHz": [212, 13.4, 9.95], "axis_of_b_in_HSE06": "0.00 0.71 0.70"}, {"nucleus": "²⁹Si", "count": 1, "place_Å": "0.00 -1.17 -2.22", "from_the_nearest_atom_with_the_most_spin_Å": 2.63, "neighbours": "1 O at 1.67 Å and 3 C at 1.83 to 1.85 Å", "spin_on_each_atom": {"HSE06": 0.014, "DD-PBE0": 0.015, "r²SCAN": 0.014, "PBEsol": 0.015, "PBEsol on the mesh": 0.016}, "spin_in_its_sphere_in_HSE06": {"s": 0.005, "p": 0.008, "d": 0.004}, "isotropic_a_MHz": {"HSE06": -46.1, "DD-PBE0": -47.2, "r²SCAN": -49.5, "PBEsol": -49.8, "PBEsol on the mesh": -47.4}, "axial_b_MHz": {"HSE06": -3.75, "DD-PBE0": -3.76, "r²SCAN": -3.73, "PBEsol": -3.59, "PBEsol on the mesh": -3.83}, "principal_values_in_HSE06_MHz": [-53.6, -42.5, -42.3], "axis_of_b_in_HSE06": "0.00 0.12 0.99"}, {"nucleus": "¹³C", "count": 1, "place_Å": "0.00 0.47 2.58", "from_the_nearest_atom_with_the_most_spin_Å": 3.07, "neighbours": "3 Si at 1.86 to 1.88 Å and 1 Al at 1.97 Å", "spin_on_each_atom": {"HSE06": 0.052, "DD-PBE0": 0.054, "r²SCAN": 0.054, "PBEsol": 0.062, "PBEsol on the mesh": 0.064}, "spin_in_its_sphere_in_HSE06": {"s": 0.005, "p": 0.028}, "isotropic_a_MHz": {"HSE06": 30.9, "DD-PBE0": 30.3, "r²SCAN": 34.5, "PBEsol": 30.4, "PBEsol on the mesh": 31.2}, "core's_part_of_a_in_HSE06_MHz": -5.11, "axial_b_MHz": {"HSE06": 5.26, "DD-PBE0": 5.47, "r²SCAN": 5.59, "PBEsol": 6.0, "PBEsol on the mesh": 6.14}, "principal_values_in_HSE06_MHz": [41.4, 25.7, 25.5], "axis_of_b_in_HSE06": "0.00 0.38 0.93"}, {"nucleus": "²⁹Si", "count": 2, "place_Å": "1.66 -2.28 0.75", "from_the_nearest_atom_with_the_most_spin_Å": 1.82, "neighbours": "4 C at 1.82 to 1.88 Å", "spin_on_each_atom": {"HSE06": 0.005, "DD-PBE0": 0.007, "r²SCAN": 0.002, "PBEsol": 0.011, "PBEsol on the mesh": 0.011}, "spin_in_its_sphere_in_HSE06": {"s": -0.004, "p": -0.011, "d": 0.011}, "isotropic_a_MHz": {"HSE06": 31.6, "DD-PBE0": 28.6, "r²SCAN": 32.6, "PBEsol": 22.8, "PBEsol on the mesh": 22.7}, "axial_b_MHz": {"HSE06": 0.89, "DD-PBE0": 0.77, "r²SCAN": 1.03, "PBEsol": 0.64, "PBEsol on the mesh": 0.65}, "principal_values_in_HSE06_MHz": [33.4, 31.3, 30.1], "axis_of_b_in_HSE06": "0.81 -0.52 0.28"}, {"nucleus": "¹³C", "count": 2, "place_Å": "-1.57 -4.00 0.01", "from_the_nearest_atom_with_the_most_spin_Å": 2.84, "neighbours": "4 Si at 1.86 to 1.90 Å", "spin_on_each_atom": {"HSE06": 0.036, "DD-PBE0": 0.037, "r²SCAN": 0.037, "PBEsol": 0.041, "PBEsol on the mesh": 0.041}, "spin_in_its_sphere_in_HSE06": {"s": 0.003, "p": 0.019}, "isotropic_a_MHz": {"HSE06": 18.5, "DD-PBE0": 17.7, "r²SCAN": 20.4, "PBEsol": 16.4, "PBEsol on the mesh": 17.4}, "core's_part_of_a_in_HSE06_MHz": -3.71, "axial_b_MHz": {"HSE06": 3.94, "DD-PBE0": 4.07, "r²SCAN": 4.19, "PBEsol": 4.34, "PBEsol on the mesh": 4.3}, "principal_values_in_HSE06_MHz": [26.4, 14.6, 14.4], "axis_of_b_in_HSE06": "0.36 0.92 0.16"}, {"nucleus": "²⁹Si", "count": 2, "place_Å": "-3.11 -4.86 0.62", "from_the_nearest_atom_with_the_most_spin_Å": 4.48, "neighbours": "4 C at 1.87 to 1.89 Å", "spin_on_each_atom": {"HSE06": 0.007, "DD-PBE0": 0.008, "r²SCAN": 0.008, "PBEsol": 0.009, "PBEsol on the mesh": 0.008}, "spin_in_its_sphere_in_HSE06": {"s": 0.001, "p": 0.004, "d": 0.001}, "isotropic_a_MHz": {"DD-PBE0": -10.7, "r²SCAN": -11.6, "PBEsol": -12.1, "PBEsol on the mesh": -9.45}, "axial_b_MHz": {"HSE06": -1.43, "DD-PBE0": -1.48, "r²SCAN": -1.54, "PBEsol": -1.59, "PBEsol on the mesh": -1.53}, "principal_values_in_HSE06_MHz": [-13.1, -8.83, -8.71], "axis_of_b_in_HSE06": "0.82 0.39 -0.41"}], "agreement_between_methods": {"about": "Each is against HSE06. The overlap is 1 − Σ|s − s′|/Σ(|s| + |s′|) over all atoms, and is 1 where their spins are the same. The counts and the mean are over the shells above that have a principal value of 5 MHz or more in HSE06, and the mean is of the changes' sizes, in the principal value whose axis lies nearest to that of HSE06's largest.", "DD-PBE0": {"overlap_of_the_atoms'_spins": 0.98, "shells_with_the_same_sign_of_a": "8 of 8", "same_strongest_shell": true, "mean_change_in_the_largest_principal_value_percent": 7}, "r²SCAN": {"overlap_of_the_atoms'_spins": 0.98, "shells_with_the_same_sign_of_a": "8 of 8", "same_strongest_shell": true, "mean_change_in_the_largest_principal_value_percent": 11}, "PBEsol": {"overlap_of_the_atoms'_spins": 0.92, "shells_with_the_same_sign_of_a": "7 of 8", "same_strongest_shell": true, "mean_change_in_the_largest_principal_value_percent": 24}}, "host_crystal": {"space_group": "P6_3mc", "primitive_cell_Å": ["3.0779 0.0000 0.0000", "-1.5390 2.6655 0.0000", "0.0000 0.0000 10.0772"], "supercell_matrix": [[0, 4, 0], [2, -1, -1], [-5, -2, 0]], "nearest_image_Å": 12.3}, "run_times": ["a rough start in PBEsol or PBEsol+U, an HSE06 relaxation, and the couplings in HSE06 and then in the three other methods, and in PBEsol on a mesh, in VASP (161 atoms): 3,883 s on 16 vCPUs (AMD EPYC)."]}